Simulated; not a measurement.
{"formula": "Cu3MgO4", "space_group": "Pmm2", "property": "band gap", "method": {"name": "HSE06, without phonons or spin–orbit coupling", "program": "dft", "known_error": "In our tests on nine magnetic oxides of copper, HSE06's gap was always wider than the measured one, by 1.4 eV on average."}, "notes": ["Whether the gap is direct is judged in the zone of the magnetic cell, which is twice as large as the crystal's primitive cell and folds its bands.", "The remaining notes are on the crystal's structure and ground state.", "r²SCAN can choose the wrong magnetic order, or give one to a crystal that really has none."], "caution": "The crystal's structure or ground state is in some doubt; see the notes after the results.", "structure": {"cell": {"a": 3.965, "b": 18.828, "c": 3.207}, "sites": [["Cu", "1a", 0, 0, 0], ["Cu", "2g", 0, 0.1687, 0.2012], ["Cu", "2g", 0, 0.3317, 0.202], ["Cu", "2h", 0.5, 0.0825, 0.5499], ["Cu", "2h", 0.5, 0.4184, 0.5324], ["Mg", "1b", 0, 0.5, 0.9875], ["Mg", "2h", 0.5, 0.2504, 0.7472], ["O", "1c", 0.5, 0, 0.9068], ["O", "1d", 0.5, 0.5, 0.8886], ["O", "2g", 0, 0.0791, 0.4934], ["O", "2g", 0, 0.2504, 0.8449], ["O", "2g", 0, 0.4236, 0.4761], ["O", "2h", 0.5, 0.1732, 0.2627], ["O", "2h", 0.5, 0.3266, 0.2584]], "relaxed_in": "r²SCAN", "starting_structure": "a calculated one from the Alexandria database"}, "values": {"band_gap_eV": 2.5, "gap_type": "indirect", "least_direct_gap_eV": 2.56, "sizes_of_the_largest_moments_within_atomic_spheres_μB": {"Cu": 0.75, "O": 0.12}}, "ground_state": {"method": "r²SCAN", "program": "dft", "energy_above_hull_meV_per_atom": 56, "band_gap_eV": 0.1, "magnetic_order": "antiferromagnetic"}, "notes_on_the_results": {"notes": ["The remaining notes are on the crystal's structure and ground state.", "In its magnetic order, a distortion shifts atoms by up to 0.01 Å, which is averaged out in the structure that is given."]}, "run_times": {"this_property": ["HSE06 single point with band energies, 2 runs (48 atoms, 18 k-points, bands at 6 k-points, spin-polarised): 2.4 to 4.4 min each on 32 vCPUs (AMD EPYC)."]}}